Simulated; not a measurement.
{"formula": "Cu2CdSnTe3S", "space_group": "Cm", "property": "electronic permittivity and Born charges", "method": {"name": "HSE06 perturbation theory, with the ions held, on the structure from r²SCAN+rVV10", "program": "dft", "known_error": "In our tests of HSE06 on 19 crystals without moments, the electronic permittivity was typically 2% from the measured one, and at worst 35% too low."}, "notes": ["The structure's stability wasn't tested in HSE06.", "The remaining notes are on the crystal's structure and ground state.", "The ground state's two gaps alone don't show whether spin–orbit coupling has inverted the bands.", "r²SCAN+rVV10 puts Cu's and Ag's filled d levels too high, so such a compound's gap is typically 0.6 to 1.1 eV too narrow, and can close."], "caution": "Some of these results are doubtful; see the notes after them.", "values": {"electronic_permittivity": null, "refractive_index": null, "principal_refractive_indices": null, "birefringence": null, "reflectance_below_the_gap": null, "electronic_polarisability_Å3_per_formula_unit": null, "electronic_permittivity_tensor": null, "born_charges_e": null}, "structure": {"cell": {"a": 8.544, "b": 8.569, "c": 7.3, "beta": 125.2}, "sites": [["Cu", "4b", 0, 0.2241, 0], ["Cd", "2a", 0.4687, 0, 0.4588], ["Sn", "2a", 0.0053, 0, 0.4693], ["Te", "2a", 0.6062, 0, 0.1873], ["Te", "4b", 0.1336, 0.25, 0.763], ["S", "2a", 0.101, 0, 0.2046]], "relaxed_in": "r²SCAN+rVV10", "starting_structure": "a calculated one from the Open Quantum Materials Database"}, "ground_state": {"method": "r²SCAN+rVV10", "program": "dft", "energy_above_hull_meV_per_atom": 32, "magnetic_order": "none"}, "notes_on_the_results": {"notes": ["The numbers that follow are only as calculated, and are too unsure to count as results. The response to a field didn't converge with the k-points of our usual mesh, and no finer one was run.", "Electronic permittivity ε∞, with the ions held: 9.10 along b, and from 8.30 to 9.58 in the plane of a and c, with a mean of 9.00. Well below the gap and above the vibrations, the mean gives a refractive index of 2.999, and the birefringence is 0.214.", "Born charges in e, as means over directions: Cu +0.89, Cd +2.37 (principal values +2.14, +2.41 and +2.56), Sn +2.79, Te1 −1.55 (principal values −2.21, −1.30 and −1.14), Te2 −1.50 (principal values −2.20, −1.45 and −0.84), S −2.39 (principal values −3.14, −2.27 and −1.76).", "Where the gap without exact exchange is narrow or closed, as it is here, HSE06's electronic permittivity can be far off.", "Spin–orbit coupling may invert the bands, and these values, which leave it out, could then be far off."]}, "run_times": {"this_property": ["HSE06 single point (8 atoms, 36 k-points): 22 s on 16 vCPUs (AMD EPYC).", "HSE06 DFPT permittivity and Born charges with their ground state (8 atoms, 36 k-points): 22 min on 16 vCPUs (AMD EPYC).", "Together these used 6.1 vCPU-hours."]}}